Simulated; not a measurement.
{"formula": "Sc2PaIO8", "space_group": "Cmmm", "property": "band gap", "method": {"name": "HSE06, without phonons or spin–orbit coupling, but for the values that name the coupling", "program": "dft", "known_error": "In our three tests on gaps that end in an empty f level, HSE06 without spin–orbit coupling lay 0 to 1.1 eV above the measured optical gap."}, "notes": ["HSE06's band edges were sought on its k-mesh, at points where the ground state's bands lie at or near their edges, and where its own levels pointed to a narrower gap. So a place that symmetry doesn't fix is usually taken from those bands, and is only rough.", "The change that spin–orbit coupling makes to the gap is from HSE06 made self-consistent with it.", "Coordinates of k are in the reciprocal axes of the conventional cell.", "The remaining notes are on the crystal's structure and ground state.", "Few compounds of Pa have been made, so a missing competing phase is likelier than usual."], "structure": {"cell": {"a": 6.81, "b": 6.942, "c": 6.735}, "sites": [["Sc", "4k", 0, 0, 0.2569], ["Pa", "2b", 0.5, 0, 0], ["I", "2c", 0.5, 0, 0.5], ["O", "4g", 0.1909, 0, 0], ["O", "4h", 0.1967, 0, 0.5], ["O", "8n", 0, 0.3046, 0.2602]], "relaxed_in": "r²SCAN", "starting_structure": "a calculated one from the Alexandria database"}, "values": {"band_gap_eV": 3.04, "gap_type": "indirect", "valence_top_at": "zone-boundary point k = (0.5, 0.5, 0.5)", "conduction_bottom_at": "zone-boundary point k = (0, 1, 0)", "least_direct_gap_eV": 3.68, "least_direct_gap_at": "near k = (0.5, 0, 0.5)", "band_gap_with_spin_orbit_eV": 2.99, "least_direct_gap_with_spin_orbit_eV": 3.26}, "ground_state": {"method": "r²SCAN", "program": "dft", "energy_above_hull_meV_per_atom": 127, "band_gap_eV": 2.23, "band_gap_with_spin_orbit_eV": 2.18, "magnetic_order": "none"}, "run_times": {"this_property": ["HSE06 single point with band energies, 2 runs (12 atoms): 30 s (32 k-points, bands at 1 k-point) and 64 s (64 k-points, bands at 4 k-points) on 16 vCPUs (Intel Xeon).", "HSE06+SOC single point with band energies (12 atoms, 32 k-points, bands at 1 k-point): 2.4 min on 16 vCPUs (Intel Xeon).", "Together these used 63 vCPU-minutes."]}}